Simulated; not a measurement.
{"formula": "TlPbBiS3", "space_group": "P2_1/m", "property": "band gap", "method": {"name": "HSE06, without phonons or spin–orbit coupling, but for the values that name the coupling", "program": "dft", "known_error": "In our tests on 56 compounds of Tl, Pb or Bi, HSE06 without spin–orbit coupling missed the measured gap by 0.5 eV on average, and was usually too wide."}, "notes": ["HSE06's band edges were sought on its k-mesh, at points where the ground state's bands lie at or near their edges, and where its own levels pointed to a narrower gap. So a place that symmetry doesn't fix is usually taken from those bands, and is only rough.", "The change that spin–orbit coupling makes to the gap is from HSE06 made self-consistent with it.", "The gap with the coupling is the one to compare with measurement.", "In our tests on 16 gaps under 4 eV, HSE06 with the coupling was 0.2 eV narrower than measured on average, and it can be 1 eV narrower in an ionic crystal.", "Coordinates of k are in the reciprocal axes of the conventional cell.", "The remaining notes are on the crystal's structure and ground state.", "The ground state's two gaps alone don't show whether spin–orbit coupling has inverted the bands."], "caution": "Some of these results are doubtful; see the notes after them.", "values": {"band_gap_eV": 1.0, "gap_type": "direct", "valence_top_at": "near k = (0.05, 0, 0.5)", "conduction_bottom_at": "near k = (0.05, 0, 0.5)", "least_direct_gap_eV": 1.0, "band_gap_with_spin_orbit_eV": 0.49, "least_direct_gap_with_spin_orbit_eV": 0.49}, "structure": {"cell": {"a": 7.715, "b": 4.123, "c": 10.066, "beta": 93.08}, "sites": [["Tl", "2e", 0.0799, 0.25, 0.1662], ["Pb", "2e", 0.7508, 0.25, 0.5006], ["Bi", "2e", 0.4163, 0.25, 0.8321], ["S", "2e", 0.1171, 0.25, 0.6583], ["S", "2e", 0.4476, 0.25, 0.3278], ["S", "2e", 0.7151, 0.25, 0.0094]], "relaxed_in": "r²SCAN+rVV10", "starting_structure": "a calculated one from the Alexandria database"}, "ground_state": {"method": "r²SCAN+rVV10", "program": "dft", "energy_above_hull_meV_per_atom": 6, "band_gap_eV": 0.76, "band_gap_with_spin_orbit_eV": 0.3, "magnetic_order": "none"}, "notes_on_the_results": {"notes": ["In so narrow a gap the coupling may have inverted the bands, which this calculation doesn't check.", "The remaining notes are on the crystal's structure and ground state.", "Learned potentials relaxed some other structures of this formula and put them higher, and DFT didn't calculate them, so one may still be lower."]}, "run_times": {"this_property": ["HSE06 single point with band energies, 3 runs (12 atoms): from 8 s (18 k-points, bands at 7 k-points) to 26 s (30 k-points, bands at 6 k-points) on 16 vCPUs, summing to 53 s.", "HSE06+SOC single point with band energies (12 atoms, 30 k-points, bands at 2 k-points): 99 s on 32 vCPUs (Intel Xeon).", "Together these used 67 vCPU-minutes."]}}